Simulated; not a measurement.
{"formula": "CrH2P3O10·2H2O", "space_group": "P2/c", "property": "magnetic ground state among collinear orders", "method": {"name": "r²SCAN+U+rVV10 (U = 1 eV on Cr)", "program": "dft", "known_error": "On oxides and halides with a U in our tests, it told rightly whether a magnet has a net moment or is an antiferromagnet in 158 of 184, missed measured ordered moments by 0.3 μB on average, and gave an order to 10 of 11 that really have none. Its competing phases and elements may have used one too. Put on one zero, their energies agreed within 0.13 meV per atom in nine of ten, but about one magnetic run in fifty ended in another state."}, "notes": ["The moments are spins alone, and a site's is that within a sphere whose radius is about 0.4 of its atom's shortest bond.", "In our tests on oxides, the gap in r²SCAN with a U missed measured ones by 0.5 eV on average, and was about as often too wide as too narrow."], "caution": "Some of these results are doubtful; see the notes after them.", "values": {"magnetic_order": "ferromagnetic", "kind_of_order_is_decided_in_this_method": false, "net_moment_μB_per_formula_unit": 3.0, "magnetisation_T": 0.16, "site_moments_μB": {"Cr": 2.42}, "list_of_orders": [{"order": "parallel spins", "energy_meV_per_magnetic_atom": 0}, {"order": "spins opposed in none of the Cr–Cr pairs at 4.90 Å, none at 5.89 Å and all at 7.82 Å", "energy_meV_per_magnetic_atom": 0.0}, {"order": "spins opposed in none of the Cr–Cr pairs at 4.90 Å, half at 5.89 Å and all at 7.82 Å", "energy_meV_per_magnetic_atom": 0.1}, {"order": "spins opposed in none of the Cr–Cr pairs at 4.90 Å, half at 5.89 Å and none at 7.82 Å", "energy_meV_per_magnetic_atom": 0.1}, {"order": "spins opposed in all of the Cr–Cr pairs at 4.90 Å, none at 5.89 Å and all at 7.82 Å", "energy_meV_per_magnetic_atom": 1.2}]}, "structure": {"cell": {"a": 7.821, "b": 4.896, "c": 11.789, "beta": 96.15}, "sites": [["Cr", "2a", 0, 0, 0], ["H", "4g", 0.2991, 0.0933, 0.3733], ["H", "4g", 0.4768, 0.0428, 0.8612], ["H", "4g", 0.5037, 0.3791, 0.3645], ["P", "2e", 0, 0.7533, 0.25], ["P", "4g", 0.2276, 0.4914, 0.0967], ["O", "4g", 0.0768, 0.0868, 0.8512], ["O", "4g", 0.1467, 0.3235, 0.5041], ["O", "4g", 0.145, 0.4426, 0.7142], ["O", "4g", 0.2026, 0.1908, 0.0751], ["O", "4g", 0.4104, 0.1229, 0.3464], ["O", "4g", 0.4209, 0.4446, 0.6243]], "relaxed_in": "r²SCAN+U+rVV10 (U = 1 eV on Cr)", "starting_structure": "a calculated one from the Materials Cloud three-dimensional crystals database, as copied in the data set Massive Atomic Diversity"}, "ground_state": {"method": "r²SCAN+U+rVV10", "program": "dft", "energy_above_hull_meV_per_atom": 9}, "notes_on_the_results": {"notes": ["By their coarse meshes of k-points, the list's energies can be several meV off.", "The magnetic order is undecided, since the lowest states are too close to rank with confidence. One of them has opposed spins and no net moment, and the values are for another.", "This is the lowest state found from 13 collinear starts. The list's distances and energies, per Cr, are from rougher runs with fewer k-points, on the structure relaxed from parallel spins. The gap depends on the order: in r²SCAN+U+rVV10 and on the same k-points, another state, with opposed spins and no net moment, has a gap that is 0.06 eV wider. In the rougher runs, an opposed order at +1.2 meV per Cr has a gap in r²SCAN+U+rVV10 that is 0.18 eV wider than parallel spins'. The list leaves out further states, from +0.2 up."]}}